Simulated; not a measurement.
{"property": "core-level binding energies and their shifts (XPS)", "surface": "bare NiAl(110)", "species": "SiHMe3 (trimethylsilane), adsorbed whole. 1 of its H is bonded to 1 Ni of the surface.", "structure_from": "r²SCAN+rVV10 in our DFT code relaxed it, after a search with a learned potential. It's the lowest structure found in which the adsorbate stays whole, and its reactions, which may lead lower, weren't searched for. In that functional it lies at -0.56 eV from the clean slab and the free adsorbate.", "series": ["Core levels after adsorption of trimethylsilyl compounds, Me3SiX, on bare NiAl(110), changing the group X", "Core levels after adsorption of the methylsilanes on bare NiAl(110), changing the number of methyl groups", "Core levels after adsorption of SiHMe3 on bare silicides and aluminides, changing the compound"], "slab": "The slab was cut from the bulk crystal, with 4 atomic layers. The lowest 2 are held at the bulk's places. Here its cell has 32 Ni, 32 Al, Si, 10 H and 3 C in all, on 0.92 nm², which makes 1.08 of the added species per nm².", "definition": "A binding energy is the energy that takes one electron out of that atom's core shell, with the other electrons relaxed and the nuclei held, as in the main line of an X-ray photoelectron spectrum (XPS). It counts from the Fermi level. For a shift from a gas, the clean face's work function is added. A shift is this line less the other, so that a positive one is a higher binding energy. Its initial-state part is the change in the depth of the shell's Kohn–Sham level without a hole, and its final-state part is the rest, which is negative where the hole is better screened. Satellites, multiplets and vibrations are left out.", "method": "Plane-wave PAW DFT in VASP 6.6.1, in r²SCAN, RPBE and PBEsol, all on that one structure, with a cutoff of 450 eV, real-space projectors, Gaussian smearing of 0.15 eV, a Γ-centred 3×3 mesh, and the Coulomb kernel cut off across the vacuum. The PAW files are Ni, Al_GW, Si_GW, H and C. Each energy is the difference of two self-consistent total energies, with and without the hole (ΔSCF). The hole is spherical and has no spin, and the rest of the core is frozen. The runs have no spin. The electron goes to the Fermi level. Our own classical correction, for a charge and its mirror image with the calculated dipole, takes out the repulsion of the hole's periodic images. Charges are Bader's, from critic2, and count the hole's own. They're only a rough guide to a shift, since a hole makes its atom's basin swell, and the border between two atoms of one element moves easily. So a species' gain of Bader electrons overstates what the hole draws from the slab, most of all where its atom is bonded to the surface. A bond here is a distance within about 0.4 Å of the sum of two covalent radii.", "scale": "The calculation gives only differences, so each functional is made to match one measured line of each element, which no shift depends on: Si 2p3/2 at 107.1 eV in SiH4 gas (our estimate from the 107.3 eV that Ozaki et al., 2016 give for Si 2p, which we take for the doublet's centre); C 1s at 290.84 eV in CH4 gas (as given by Wang and Chong, 2025); Ni 2p3/2 at 852.8 eV from the Fermi level in NiAl (as given by Hsu et al., 1988); Al 2p3/2 at 72.7 eV from the Fermi level in aluminium (as given by Preobrajenski et al., 2021).", "known_errors": "Our lab check was on faces of metals, clean and with atoms or small molecules. r²SCAN missed 19 measured shifts of the substrate's own top atoms by 0.07 eV on average, or 20% of their mean size (RPBE by 0.06 eV and PBEsol by 0.06 eV), and by 0.1 at most, and had the right sign in 15 of the 15 of 0.2 eV or more. It missed 34 binding energies by 0.20 eV on average, or 0.05% (RPBE by 0.26 eV and PBEsol by 0.27 eV), and by 0.7 at most. In a change of those from one species or surface to another it missed by 0.29 eV, or 23% of the changes' mean size. That met our own marks. It had no case like this one, with such a species on this sort of substrate, so these values' errors may be larger. The scale of Al is set in a metallic crystal, and carries over to other materials less well. On such scales r²SCAN's binding energies of gases were off from measurements by -0.1 to +0.1 eV for Sn, -1.2 to -0.3 eV for Ti, -1.1 to -0.3 eV for Cr, +0.3 to +0.4 eV for Fe and +0.2 to +0.9 eV for Co (at most 0.3%), and no other element was tested. A distance between such a line and another element's has that error too, and shifts between like compounds should be surer. On the molecules by which we chose the PAW files, r²SCAN's shifts differed on average from those of all-electron PySCF, whose whole core relaxes, by 0.18 eV for Si (7%; 6 molecules; 0.11 eV in the final-state part alone), 0.05 eV for C (1%; 10 molecules; 0.03 eV in the final-state part alone), 0.08 eV for Ni (8%; 3 molecules; 0.23 eV in the final-state part alone) and 0.15 eV for Al (6%; 6 molecules; 0.09 eV in the final-state part alone). In tests on Al, Cu or Ru, a line moved by 0.02 eV on average and 0.07 at most with the holes twice as far apart, at the same coverage (6 holes, in PBEsol); by 0.01 eV on average and 0.02 at most with a finer k-mesh (6 holes, in PBEsol); by 0.04 eV on average and 0.14 at most with a cutoff of 600 eV and exact projectors (6 holes, in r²SCAN). At the top of a tall species the holes' distance moved one by 0.11 eV. No thicker slab of a metal was tested. No shift of a surface species from a free molecule was checked against measurements, and such a one also has the error of the face's vacuum level. The lines are for this coverage, and include the field of the species in the other cells. In three PBEsol tests outside metals, a quarter of the coverage moved a line by 0.14 to 0.37 eV, or 14 to 27% of the species' change to the vacuum level. A line also depends on its structure: bonds 0.02 Å shorter moved one molecule's Hf 4f by 0.22 eV.", "substrate": {"about": "Its own lines are of a hole in a supercell of 128 atoms of the bulk crystal, at the slab's calculated lattice. The scales' crystals have lattices of their own, so even a pure metal's line can differ a little from the one that sets its scale.", "binding_energy_eV": {"Ni 2p3/2": {"r²SCAN": 852.87, "RPBE": 852.87, "PBEsol": 852.87}, "Al 2p3/2": {"r²SCAN": 72.42, "RPBE": 72.48, "PBEsol": 72.46}}, "clean_face's_work_function_eV": {"r²SCAN": 4.83, "RPBE": 4.62, "PBEsol": 4.81}, "work_function_with_the_species_in_r²SCAN_eV": 3.88}, "lines": [{"line": "Si 2p3/2", "atom": "Si1", "which_is": "Si in SiHMe3, bonded to H and 3 C", "atoms_like_it_with_itself": 1, "bond_lengths_ang": {"H": [1.54], "C": [1.86, 1.86, 1.86]}, "height_over_the_clean_face's_outermost_heavy_atom_ang": 3.2, "binding_energy_eV": {"r²SCAN": 100.18, "RPBE": 100.19, "PBEsol": 100.17}, "shifts": [{"from": "free SiHMe3's Si bonded to H and 3 C", "eV": {"r²SCAN": -0.96, "RPBE": -1.12, "PBEsol": -1.01}, "initial-state_part_in_r²SCAN_eV": 1.55, "final-state_part_in_r²SCAN_eV": -2.51}], "in_r²SCAN": {"bader_charge_without_and_with_the_hole_e": [2.72, 1.65], "species'_gain_of_bader_electrons_with_the_hole": 0.46, "correction_for_the_hole's_images_already_included_eV": -0.09}}, {"line": "C 1s", "atom": "C2", "which_is": "C in SiHMe3, bonded to 3 H and Si", "atoms_like_it_with_itself": 3, "bond_lengths_ang": {"H": [1.09, 1.09, 1.09], "Si": [1.86]}, "height_over_the_clean_face's_outermost_heavy_atom_ang": 3.7, "doubt": "With a hole in every cell the work function is under 2 eV, so the species probably draws too many electrons. In one such test, putting the holes twice as far apart cut those by 30%, and the line by 0.11 eV.", "binding_energy_eV": {"r²SCAN": 284.44, "RPBE": 284.51, "PBEsol": 284.45}, "shifts": [{"from": "free SiHMe3's C bonded to 3 H and Si", "eV": {"r²SCAN": -0.65, "RPBE": -0.78, "PBEsol": -0.73}, "initial-state_part_in_r²SCAN_eV": 1.09, "final-state_part_in_r²SCAN_eV": -1.74}], "in_r²SCAN": {"bader_charge_without_and_with_the_hole_e": [-0.78, -1.44], "species'_gain_of_bader_electrons_with_the_hole": 0.34, "correction_for_the_hole's_images_already_included_eV": -0.19}}, {"line": "Ni 2p3/2", "atom": "Ni3", "which_is": "surface Ni bonded to H, 6 Al and 4 Ni", "atoms_like_it_with_itself": 1, "bond_lengths_ang": {"H": [1.66], "Al": [2.47, 2.47, 2.51, 2.51, 2.51, 2.51], "Ni": [2.87, 2.88, 2.9, 2.9]}, "height_over_the_clean_face's_outermost_heavy_atom_ang": 0.0, "binding_energy_eV": {"r²SCAN": 852.68, "RPBE": 852.67, "PBEsol": 852.67}, "shifts": [{"from": "the substrate's own line", "eV": {"r²SCAN": -0.19, "RPBE": -0.21, "PBEsol": -0.2}, "initial-state_part_in_r²SCAN_eV": -0.07, "final-state_part_in_r²SCAN_eV": -0.12}], "in_r²SCAN": {"bader_charge_without_and_with_the_hole_e": [-1.41, -0.61], "correction_for_the_hole's_images_already_included_eV": 0.0}}], "agreement_of_the_functionals": {"shifts_whose_sign_they_agree_on": 3, "shifts_whose_sign_they_disagree_on": 0, "their_mean_span": "0.10 eV, or 16% of the shifts' mean size"}, "clean_face's_top_atoms'_binding_energies_in_r²SCAN_eV": ["Ni bonded to 6 Al and 4 Ni, 0.2 Å deep: 852.50", "Ni bonded to 8 Al and 6 Ni, 2.1 Å deep: 852.83"], "structure": {"about": "In Å, with z along the outward normal. The atoms with lines are numbered, and the rest of the species and the slab's nearest atoms follow.", "cell_ang": [[11.43, 0.0, 0.0], [-5.715, 8.082, 0.0], [0.0, 0.0, 21.0]], "atoms": ["Si1 0.00 0.00 0.00", "C2 -1.54 -0.91 0.51", "Ni3 0.00 0.01 -3.20", "H -0.01 0.00 -1.54", "H -2.43 -0.44 0.08", "H -1.64 -0.91 1.60", "H -1.52 -1.95 0.17", "C -0.02 1.79 0.51", "H -0.90 2.31 0.13", "H 0.86 2.32 0.14", "H -0.03 1.87 1.60", "C 1.57 -0.87 0.50", "H 2.44 -0.38 0.06", "H 1.68 -0.87 1.58", "H 1.57 -1.91 0.16", "Al 1.41 0.02 -5.22", "Al -1.42 0.02 -5.22", "Al 1.46 2.05 -3.20", "Al -1.46 -2.02 -3.20", "Al -1.47 2.05 -3.19", "Al 1.46 -2.02 -3.19", "Ni 0.00 -2.00 -5.26", "Ni -0.01 2.03 -5.25", "Ni 2.89 0.02 -3.35", "Ni -2.90 0.01 -3.35"]}, "run_times": ["the ground state of a slab in VASP, in PBEsol and then RPBE and then r²SCAN (78 atoms): 1,179 s on 16 vCPUs (AMD EPYC).", "a core hole of a slab in VASP, in PBEsol and then RPBE and then r²SCAN, 3 runs (78 atoms): 930 to 1,221 s each on 16 vCPUs (AMD EPYC)."]}